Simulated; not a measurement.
{"formula": "RbNaVI6", "space_group": "P312", "property": "electric field gradients and quadrupole couplings", "method": {"name": "r²SCAN+U+rVV10 (U = 1 eV on V)", "program": "dft", "known_error": "In our tests on 74 crystals, none a known magnet or with a U, 83 quadrupole couplings lay typically 10% from the measured ones, but small ones can be far off, and in four salts with nearly degenerate d orbitals Fe's Mössbauer splittings were mostly 1.6 to 3 times too large."}, "notes": ["The gradients are for atoms at rest. Vzz is the tensor's principal value of largest size. A coupling is the size of eQVzz/h, for the isotope's tabulated quadrupole moment Q (Stone, IAEA, INDC(NDS)-0833, 2021).", "Spin–orbit coupling is left out, which can move the gradients at and beside I. In our tests it moved some heavy elements' by next to nothing, and Bi's in Bi₂Se₃ by over half.", "The gradients are those of the magnetic state, whose order, uneven filling of the orbitals or slight distortion can give a site a gradient or an asymmetry that the structure's symmetry forbids. Where it makes a site's atoms differ, the largest is given. An NQR line leaves out the hyperfine field of that order, which would split it.", "The remaining notes are on the crystal's structure and ground state.", "The ground state's band edges weren't searched for again with spin–orbit coupling, so its gap with that may be too wide. The ground state's two gaps alone don't show whether spin–orbit coupling has inverted the bands.", "In our tests on five chlorides and bromides, the gap in r²SCAN with a U was up to 1.5 eV too narrow.", "With spin–orbit coupling a gap in r²SCAN+U+rVV10 is usually too narrow, unless the bands are inverted, so it needn't be nearer the real one than the gap without.", "r²SCAN+U+rVV10 can choose the wrong magnetic order, or give one to a crystal that really has none."], "caution": "The crystal's structure or ground state is in some doubt; see the notes after the results.", "structure": {"cell": {"a": 7.772, "c": 7.269}, "sites": [["Rb", "1a", 0, 0, 0], ["Na", "1d", "1/3", "2/3", 0.5], ["V", "1f", "2/3", "1/3", 0.5], ["I", "6l", 0.3956, 0.0366, 0.7221]], "relaxed_in": "r²SCAN+U+rVV10 (U = 1 eV on V)", "starting_structure": "a calculated one from the Alexandria database"}, "values": {"sites": {"Rb": {"Vzz_1e21_V_per_m2": -0.5, "asymmetry": 0.0, "isotope": "87Rb", "quadrupole_coupling_size_MHz": 1.6, "highest_NQR_line_MHz": 0.8}, "Na": {"Vzz_1e21_V_per_m2": 0.193, "asymmetry": 0.0, "isotope": "23Na", "quadrupole_coupling_size_MHz": 0.484, "highest_NQR_line_MHz": 0.242}, "V": {"Vzz_1e21_V_per_m2": -7.69, "asymmetry": 0.0, "isotope": "51V", "quadrupole_coupling_size_MHz": 9.67, "highest_NQR_line_MHz": 2.07}, "I": {"Vzz_1e21_V_per_m2": 40.5, "asymmetry": 0.23, "Vzz_axis": "towards a neighbouring V", "isotope": "127I", "quadrupole_coupling_size_MHz": 673, "highest_NQR_line_MHz": 200}}}, "ground_state": {"method": "r²SCAN+U+rVV10", "program": "dft", "energy_above_hull_meV_per_atom": 165, "magnetic_order": "antiferromagnetic"}, "notes_on_the_results": {"notes": ["By Löwdin's projections, I's p orbital along the axis of Vzz holds 1.63 electrons, and the two across it 1.89 each on average. These counts move charge from anions to cations, so they compare only between sites with like neighbours, and to about 0.03 electron. In our tests such counts followed large changes of a gradient, but not always those of about 10%.", "The remaining notes are on the crystal's structure and ground state.", "The electrons with a U may settle in several states, and this is the lowest that a search found in this cell."]}, "run_times": {"this_property": ["r²SCAN+U+rVV10 single point with electric field gradients (18 atoms, 75 k-points, spin-polarised): 64 s on 16 vCPUs (Intel Xeon).", "r²SCAN+U+rVV10 single point (18 atoms, 75 k-points, spin-polarised): 3.7 min on 16 vCPUs (Intel Xeon).", "Together these used 76 vCPU-minutes."]}}